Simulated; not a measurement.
{"formula": "TlBaVO4", "space_group": "Pnma", "property": "surface energy and band edges", "of": {"face": "(1 0 0)", "termination": "Tl, with 3 O (out of VO3) at 0.32 Å, V (out of VO3) at 0.86 Å and Ba2O2 at 2.61 Å beneath it as cut"}, "method": {"name": "r²SCAN on a slab, with HSE06 for the band edges that are marked so", "program": "dft", "known_error": "In our tests on ten faces, ionisation energies were on average 0.4 eV off in HSE06 and 0.8 in r²SCAN, and up to 1.1 and 1.7 too low (MgO), and seven faces' affinities 0.3 and 0.4 eV off on average, and up to 0.9 and 1.2; the surface energy is untested."}, "notes": ["The band edges are the crystal's own, and leave out the face's states in the gap.", "The cut isn't flat, but goes round some atoms.", "The cut breaks 9.7 Ba–O (2.73 to 2.82 Å) bonds per nm², for the two new faces together.", "The slab is bare and stoichiometric. A learned potential (PET-OMat) chose its cut and starting positions, from which r²SCAN relaxed it, with its middle held. A reconstruction may have been missed.", "The remaining notes are on the crystal's structure and ground state.", "In our tests on thirteen oxides of pentavalent V, the gap in r²SCAN was from 13% narrower than the measured one to 30% wider, and more often wider.", "With spin–orbit coupling a gap in r²SCAN is usually too narrow, so it needn't be nearer the real one than the gap without."], "caution": "Some of these results are doubtful; see the notes after them.", "values": {"surface_energy_J_per_m2": 0.44, "ionisation_energy_eV": 6.51, "electron_affinity_eV": 2.68, "ionisation_energy_hse06_eV": 6.93, "electron_affinity_hse06_eV": 2.25, "gap_at_face_eV": 3.66, "filled_surface_states_above_valence_top_eV": 0.17, "tensile_surface_stress_averaged_over_directions_N_per_m": 0.2, "outer_atoms_move_out_from_slab_middle_A": {"Tl": 0.7}}, "structure": {"cell": {"a": 7.926, "b": 5.897, "c": 10.452}, "sites": [["Tl", "4c", 0.171, 0.25, 0.0723], ["Ba", "4c", 0.496, 0.25, 0.7961], ["V", "4c", 0.2201, 0.25, 0.4201], ["O", "4c", 0.0049, 0.25, 0.4269], ["O", "4c", 0.2928, 0.25, 0.5751], ["O", "8d", 0.2143, 0.5073, 0.8448]], "relaxed_in": "r²SCAN", "starting_structure": "a measured one from the Crystallography Open Database", "slab": {"atoms": 84, "thickness_A": 23.8, "surface_cell": {"a": 5.9, "b": 10.45, "gamma": 90.0}}}, "ground_state": {"method": "r²SCAN", "program": "dft", "energy_above_hull_meV_per_atom": 0, "magnetic_order": "none"}, "notes_on_the_results": {"notes": ["Relaxing moves Tl atoms by up to 1.1 Å, so the values are of a face that has rearranged, and may no longer end as it was cut.", "The values leave out spin–orbit coupling, which takes the crystal's gap from 3.83 to 3.72 eV, and can move both band edges."]}, "run_times": {"this_property": ["The learned potential PET-OMat, first guess at the structure, which DFT may not use (28 atoms): 9 s on 4 vCPUs (Intel Xeon).", "The learned potential PET-OMat, screening and relaxations of candidate slabs, 3 runs (at most 128 atoms): from 96 s (1 face) to 11 min (13 faces) on 16 vCPUs, summing to 17 min.", "r²SCAN relaxation in a fixed cell, 6 runs (cell with vacuum): from 18 s (28 atoms, 9 k-points, 7 steps) to 2.4 min (56 atoms, 6 k-points, 13 steps) on 16 vCPUs, summing to 7.0 min.", "r²SCAN single point, 6 runs (cell with vacuum): from 14 s (56 atoms, 8 k-points) to 67 s (84 atoms, 8 k-points) on 16 vCPUs, summing to 4.0 min.", "r²SCAN single point, 6 runs: from 15 s (28 atoms, 36 k-points) to 37 s (56 atoms, 3 k-points, cell with vacuum) on 4 vCPUs, summing to 3.0 min.", "r²SCAN single point with band energies, 3 runs (cell with vacuum): from 35 s (56 atoms, 12 k-points, bands at 22 k-points) to 2.1 min (84 atoms, 8 k-points, bands at 18 k-points) on 16 vCPUs, summing to 4.8 min.", "r²SCAN single point with band energies (28 atoms, 18 k-points, bands at 1 k-point): 18 s on 4 vCPUs (Intel Xeon).", "HSE06 single point with band energies (28 atoms, 18 k-points, bands at 4 k-points): 64 s on 16 vCPUs (Intel Xeon).", "HSE06 single point, 3 runs (cell with vacuum): from 44 s (28 atoms, 6 k-points) to 2.1 min (56 atoms, 6 k-points) on 16 vCPUs (Intel Xeon), summing to 4.2 min.", "Together these used 10 vCPU-hours.", "These runs were for 3 cuts of its faces together."]}}